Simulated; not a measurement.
{"formula": "C22H24N4O4Zn", "space_group": "P-1", "property": "point defect", "of": {"defect": "O vacancy", "site": ["O", "2i", 0.1168, 0.8218, 0.1417]}, "method": {"name": "DD-RSH-CAM supercell at one k-point, with the atoms held where r²SCAN+rVV10 left them after a search in PBEsol, and corrected for its size", "program": "VASP 6.6.1, with our DFT code for the band gap and the permittivities, and pydefect 0.10.1 for the correction", "known_error": "Seven anion vacancies' levels were 0.2 eV from measured ones on average."}, "notes": ["Charges from +2 to −2 were calculated, in a supercell of 110 atoms whose images lie 9.2 Å apart. There, at one mean-value k-point, away from Γ, VASP relaxed eleven defect structures with PBEsol, and then, with r²SCAN+rVV10, the best at each charge that the defect held. A relaxation stops, often at its first step in the second functional, once it is predicted to gain under 4 meV more in the first or 8 meV in the second, and that gain is counted. One that runs out of steps may have up to 50 meV left. The size correction (after Kumagai and Oba) uses a static permittivity of 3.2 to 5.0 by axis. Of two sites it is on the one that is lowest at a charge of 0, by 0.03 eV in PBEsol. Its other charges were started only there, and on another site its levels may differ.", "Only the nearest neighbours are listed, so longer bonds may be left out.", "In our tests on nine oxides of Zn, Cd or main-group metals, DD-RSH-CAM's gap was always wider than the measured one, by 0.7 eV on average. So this gap may be too wide, and levels may lie nearer one edge or both than is given.", "The remaining notes are on the crystal's structure and ground state.", "The gap in r²SCAN+rVV10 is typically 20 to 30% too narrow, by our tests."], "caution": "Some of these results are doubtful; see the notes after them.", "structure": {"cell": {"a": 6.877, "b": 8.17, "c": 9.803, "alpha": 82.42, "beta": 73.13, "gamma": 75.07}, "sites": [["N", "2i", 0.0771, 0.0431, 0.4933], ["N", "2i", 0.2708, 0.8917, 0.8213], ["H", "2i", 0.0796, 0.6785, 0.4084], ["H", "2i", 0.0772, 0.4793, 0.3533], ["H", "2i", 0.0952, 0.7566, 0.7658], ["H", "2i", 0.162, 0.4688, 0.7777], ["H", "2i", 0.1966, 0.956, 0.2887], ["H", "2i", 0.2992, 0.5689, 0.2829], ["H", "2i", 0.3273, 0.3784, 0.0942], ["H", "2i", 0.3037, 0.2391, 0.5286], ["H", "2i", 0.35, 0.5, 0.9281], ["H", "2i", 0.3652, 0.6577, 0.5417], ["H", "2i", 0.471, 0.0169, 0.862], ["H", "2i", 0.5148, 0.2943, 0.9408], ["Zn", "1a", 0, 0, 0], ["C", "2i", 0.0409, 0.696, 0.2], ["C", "2i", 0.1145, 0.3577, 0.8369], ["C", "2i", 0.1287, 0.5972, 0.3184], ["C", "2i", 0.2018, 0.2901, 0.9511], ["C", "2i", 0.2113, 0.0284, 0.37], ["C", "2i", 0.2445, 0.7916, 0.734], ["C", "2i", 0.3566, 0.3727, 0.9793], ["C", "2i", 0.3956, 0.7379, 0.6093], ["C", "2i", 0.3915, 0.1019, 0.3382], ["C", "2i", 0.4216, 0.2061, 0.4293], ["C", "2i", 0.4506, 0.9405, 0.787], ["O", "2i", 0.1168, 0.8218, 0.1417], ["O", "2i", 0.164, 0.1614, 0.0329]], "relaxed_in": "r²SCAN+rVV10", "starting_structure": "a measured one from the Crystallography Open Database"}, "values": {"host_band_gap_eV": 4.56, "stable_charges": [2, 0], "transition_levels": [{"charges": "+2/0", "above_valence_band_eV": 1.58, "below_conduction_band_eV": 2.98}]}, "ground_state": {"method": "r²SCAN+rVV10", "program": "our DFT code", "energy_above_hull_meV_per_atom": 207, "magnetic_order": "none"}, "notes_on_the_results": {"notes": ["VASP then ran DD-RSH-CAM on three of the defect's structures and on the perfect cell, with the atoms held. Those are the states that were stable in r²SCAN or might become so, and the hybrid hasn't tested any other charge. The valence-band top is the perfect cell's highest level, moved by r²SCAN's step from its k-point to the true top, and the gap of 4.6 eV is DD-RSH-CAM's by our DFT code. DD-RSH-CAM's share of exact exchange falls from 100% at short range to 32% at long range, which is the inverse of the crystal's electronic permittivity, and is half way between at 0.4 Å.", "As the Fermi level rises through the gap, the defect's charge goes from +2 to 0. (+2/0) lies 1.58 eV above the valence-band top and 2.98 eV below the conduction-band bottom. It takes more than one electron at once (negative U), and there the charge +1 lies 0.13 eV higher. No negative state was found to be stable in the gap.", "Counting from the valence-band top, the study from r²SCAN+rVV10's energies, in HSE06's gap of 2.9 eV, has (+2/0) at 0.60 eV. That puts (+2/0) 2.26 eV below HSE06's conduction-band bottom.", "At a charge of 0, its nearest C (at first 1.27 Å away) moves about 0.2 Å inwards. At a charge of +2, one H atom nearby moves 2.2 Å, and then has 1 N at 1.03 Å, while one other H atom moves 1.9 Å.", "At a charge of 0, DD-RSH-CAM leaves a force of 1.8 eV/Å, net of any in the perfect cell, on an atom, so that state might gain up to some tenths of an eV by relaxing.", "The remaining notes are on the crystal's structure and ground state.", "Its volume ends 7% smaller than in the measured structure from which it began. The calculation leaves out thermal and zero-point expansion."]}, "run_times": {"this_property": ["Our DFT code, r²SCAN DFPT permittivity and Born charges with their ground state (55 atoms, 32 k-points, further k-points of its own for the field's response): 38 s on 16 vCPUs (Intel Xeon).", "Our DFT code, RPA@r²SCAN dielectric matrix at one q-point with its ground state (55 atoms, 2 k-points, 2,121 empty bands, 100 eV screening cutoff): 3.0 min on 16 vCPUs (Intel Xeon).", "Our DFT code, DD-RSH-CAM single point (55 atoms, 18 k-points): 2.8 min on 32 vCPUs (Intel Xeon).", "Our DFT code, DD-RSH-CAM's screened stand-in single point with band energies (55 atoms, 18 k-points, bands at 2 k-points): 3.7 min on 32 vCPUs (Intel Xeon).", "Our DFT code, r²SCAN single point, 2 runs (55 atoms): 8 s (18 k-points) and 20 s (96 k-points) on 16 vCPUs (AMD EPYC).", "Our DFT code, r²SCAN single point with band energies, 3 runs (55 atoms): from 11 s (18 k-points, bands at 30 k-points) to 22 s (18 k-points, bands at 92 k-points) on 16 vCPUs, summing to 48 s.", "Our DFT code, HSE06 single point with band energies (55 atoms, 18 k-points, bands at 2 k-points): 3.2 min on 32 vCPUs (Intel Xeon).", "Our DFT code, r²SCAN DFPT Γ-point phonons, permittivity and Born charges with their ground state (55 atoms, 32 k-points, further k-points of its own for the field's response): 3.3 min on 16 vCPUs (Intel Xeon).", "pydefect, finite-size charge corrections, 13 runs: 2 to 3 s each on 4 vCPUs, summing to 28 s.", "Its runs, timed or not, include those on the perfect crystal, and the semilocal search for the defect's structures."]}}